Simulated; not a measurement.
{"formula": "HfZr3O8", "space_group": "I-42m", "property": "point defect", "of": {"defect": "O vacancy", "site": ["O", "8i", 0.2487, 0.2487, 0.098]}, "method": {"name": "DD-RSH-CAM supercell at one k-point, with the atoms relaxed from where r²SCAN left them after a search in PBEsol, and corrected for its size, with r²SCAN's changes of energy in a larger supercell of 144 atoms", "program": "VASP 6.6.1, with our DFT code for the band gap and the permittivities, and pydefect 0.10.1 for the correction", "known_error": "Seven anion vacancies' levels were 0.2 eV from measured ones on average; those tests had no larger supercell and no relaxation in the hybrid."}, "notes": ["An element's sites are numbered in the order in which the structure lists them.", "The remaining notes are on the crystal's structure and ground state.", "The gap in r²SCAN is typically 20 to 30% too narrow, by our tests."], "caution": "Some of these results are doubtful; see the notes after them.", "values": {"host_band_gap_eV": 6.82, "stable_charges": [2, 0], "further_charges_may_be_stable": true, "transition_levels": [{"charges": "+2/0", "above_valence_band_eV": 5.14, "below_conduction_band_eV": 1.68}]}, "structure": {"cell": {"a": 5.084, "c": 10.444}, "sites": [["Hf", "2a", 0, 0, 0], ["Zr", "2b", 0, 0, 0.5], ["Zr", "4d", 0, 0.5, 0.25], ["O", "8i", 0.2487, 0.2487, 0.098], ["O", "8i", 0.2501, 0.2501, 0.8487]], "relaxed_in": "r²SCAN", "starting_structure": "an ordered model of a disordered alloy, made by putting other elements into a structure from the Materials Project or the Crystallography Open Database and relaxing it with the learned potential PET-OMat"}, "ground_state": {"method": "r²SCAN", "program": "our DFT code", "energy_above_hull_meV_per_atom": 32, "magnetic_order": "none"}, "notes_on_the_results": {"notes": ["Charges from +2 to 0 were calculated, in a supercell of 60 atoms whose images lie 9.6 Å apart. There, at one mean-value k-point, away from Γ, VASP relaxed 22 defect structures with PBEsol, and then, with r²SCAN, the best at each charge that the defect held. A relaxation stops, often at its first step in the second functional, once it is predicted to gain under 4 meV more in the first or 8 meV in the second, and that gain is counted. One that runs out of steps may have up to 50 meV left. The size correction (after Kumagai and Oba) uses a static permittivity of 18 to 86 by axis. Each of two sites of O had its own search through the charges. The numbers here are for the site O1, on which the defect costs least in r²SCAN, to within 0.1 eV, in mid-gap.", "VASP then relaxed the perfect cell and three of the defect's structures in DD-RSH-CAM, on the same lattice. The perfect cell's atoms moved by up to 0.03 Å, which gained 0.04 eV, and the defect's structures were given the same moves beforehand. The valence-band top is the perfect cell's highest level, moved by r²SCAN's step from its k-point to the true top. The gap of 6.82 eV is DD-RSH-CAM's by our DFT code on r²SCAN's structure, plus the 0.05 eV by which relaxing widened it at the cell's k-point. These values leave out spin–orbit coupling, which hardly changes the ground state's gap. DD-RSH-CAM's share of exact exchange falls from 100% at short range to 20% at long range, which is the inverse of the crystal's electronic permittivity, and is half way between at 0.3 Å. Where a band edge is made of d levels whose shell isn't full, DD-RSH-CAM's gap can be far too wide: by 1 to 3 eV in the monoxides from MnO to NiO (Liu et al., 2020, J. Phys.: Condens. Matter 32, 015502). In our tests it is 0.7 eV too wide in TiO₂, whose shell is empty, and in LiCoO₂, whose cobalt has no moment, it is 6.5 eV where HSE06 gives 4.2.", "With r²SCAN, VASP also relaxed the states that are stable or nearly so in a larger supercell, of 144 atoms whose images lie 12.0 Å apart, and corrected them likewise. That changed their energies by −0.04 eV at +2, −0.03 eV at +1 and −0.05 eV at 0. DD-RSH-CAM wasn't run in that cell, and its energies at those charges are given the same changes.", "As the Fermi level rises through the gap, the defect's charge goes from +2 to 0. (+2/0) lies 5.14 eV above the valence-band top and 1.68 eV below the conduction-band bottom. It takes more than one electron at once, but there the charge +1 lies 0.06 eV higher, so near that a negative U isn't shown.", "Counting from the valence-band top, the study from r²SCAN's energies, in HSE06's gap of 5.8 eV, has (+2/0) at 4.51 eV. That puts (+2/0) 1.31 eV below HSE06's conduction-band bottom.", "At a charge of +2, its nearest Hf (at first 2.05 Å away) moves about 0.25 Å outwards, and its 3 nearest Zr (at first 2.07 to 2.41 Å away) move about 0.15 Å outwards. At a charge of 0, its nearest Hf (at first 2.05 Å away) moves about 0.05 Å inwards, and its 3 nearest Zr (at first 2.07 to 2.41 Å away) move by under 0.05 Å on average.", "The defect's own relaxation in DD-RSH-CAM gained 0.03 eV at +2, 0.02 eV at +1 and 0.01 eV at 0.", "The following capture's numbers are only for information, and aren't settled, since one of its two states isn't counted as stable. At a charge of 0 the defect can capture a hole from the valence-band top, which frees 5.08 eV. The atoms then move, by 3.9 amu^½ Å in mass-weighted distance, and give 1.27 eV to phonons, so the emission peaks at 3.81 eV. Of that relaxation, 0.42 eV is the correction for the cell's size, mostly for the ions' polarisation beyond it. The motion and its forces are only those within the cell. By the forces that set off that motion, the phonons' mean energy is 50 meV, and so the Huang–Rhys factor is 25. That makes the band 0.59 eV wide at half its height in the cold, and 0.69 eV at 300 K. The two states' parabolas cross 2.9 eV up, which is the classical barrier to capture without light. Any error in DD-RSH-CAM's gap passes into these energies. This capture is at the level (+1/0), 5.08 eV above the valence-band top and 1.74 eV below the conduction-band bottom. That isn't among the levels above, since the state at a charge of +1 misses being stable by 0.06 eV where it comes nearest. In that state, with one unpaired electron and 59% of the atoms' spin on one Zr and one Hf, its nearest Hf (at first 2.05 Å away) moves about 0.1 Å outwards, and its 3 nearest Zr (at first 2.07 to 2.41 Å away) move about 0.1 Å outwards.", "No run was made at a negative charge, since the search stops where PBEsol shows no level of the defect's own for more electrons, so such a state isn't ruled out.", "The levels on the other site are only for information, and are from r²SCAN's energies in the first supercell, counted from HSE06's valence-band top. On O2 it costs 0.07 eV more in mid-gap, and has (+2/+1) at 4.40 eV; (+1/0) at 4.40 eV; (0/−1) at 5.03 eV; (−1/−4) at 5.09 eV. Another site is within 0.1 eV of the cheapest somewhere in the gap, and its acceptor level may differ from the reported site's by over 0.25 eV, so the real crystal may have both sites' levels."]}, "run_times": {"this_property": ["Our DFT code, r²SCAN DFPT permittivity and Born charges with their ground state (12 atoms, 75 k-points, 75-point k-mesh for the density and further k-points of its own for the field's response): 12 s on 4 vCPUs (AMD EPYC).", "Our DFT code, RPA@r²SCAN dielectric matrix at one q-point with its ground state (12 atoms, 9 k-points, 1,212 empty bands, 150 eV screening cutoff): 22 s on 16 vCPUs (AMD EPYC).", "Our DFT code, DD-RSH-CAM single point (12 atoms, 75 k-points): 22 s on 16 vCPUs (AMD EPYC).", "Our DFT code, DD-RSH-CAM's screened stand-in single point with band energies (12 atoms, 75 k-points, bands at 7 k-points): 78 s on 16 vCPUs (AMD EPYC).", "Our DFT code, HSE06 single point with band energies (12 atoms, 75 k-points, bands at 7 k-points): 78 s on 16 vCPUs (AMD EPYC).", "Our DFT code, r²SCAN single point with band energies (12 atoms, 147 k-points, bands at 4 k-points): 10 s on 4 vCPUs (AMD EPYC).", "Our DFT code, r²SCAN DFPT Γ-point phonons, permittivity and Born charges with their ground state (12 atoms, 75 k-points, 75-point k-mesh for the density and further k-points of its own for the field's response): 21 s on 16 vCPUs (AMD EPYC).", "pydefect, finite-size charge corrections, 32 runs: 1 to 3 s each on 4 vCPUs, summing to 75 s.", "Its runs, timed or not, include those on the perfect crystal, and the semilocal search for the defect's structures."]}}